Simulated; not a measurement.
{"formula": "BaClF", "space_group": "P4/nmm", "property": "spin–orbit splittings at the band edges", "method": {"name": "r²SCAN with spin–orbit coupling", "program": "dft", "known_error": "In our tests on 11 semiconductors with no atom heavier than tellurium, r²SCAN's split-off energies were typically 5% under the measured ones (in Carrier and Wei, arXiv:cond-mat/0403409), while its gaps are usually too narrow, and its spin splittings have had only one test against measurement (Sakano et al., arXiv:1205.3005)."}, "notes": ["The bands, and so the gap, were made self-consistent with spin–orbit coupling, with no atom moved.", "The crystal has an inversion, which with time reversal keeps every level twofold, so no band's spins are split.", "The remaining notes are on the crystal's structure and ground state.", "The gap of a halide in r²SCAN is typically 25 to 35% too narrow, by our tests."], "values": {"r²SCAN_gap_without_the_coupling_eV": 5.95, "r²SCAN_gap_with_the_coupling_eV": 5.91, "valence_top_at": "Γ", "conduction_bottom_at": "Γ", "valence_split_off_energy_eV": 0.18, "valence_spin_splitting_meV": 0, "valence_spin_splitting_coefficient_α_eV_Å": 0, "conduction_spin_splitting_meV": 0, "conduction_spin_splitting_coefficient_α_eV_Å": 0}, "structure": {"origin_choice": 2, "cell": {"a": 4.405, "c": 7.24}, "sites": [["Ba", "2c", 0.25, 0.25, 0.2039], ["Cl", "2c", 0.25, 0.25, 0.6495], ["F", "2a", 0.75, 0.25, 0]], "relaxed_in": "r²SCAN", "starting_structure": "a measured one from the Crystallography Open Database"}, "ground_state": {"method": "r²SCAN", "program": "dft", "energy_above_hull_meV_per_atom": 0, "magnetic_order": "none"}, "notes_on_the_results": {"notes": ["Without the coupling, the valence edge at Γ has three levels within 73 meV. With it, the second pair of levels there lies 54 meV lower than the first, and the third 211 meV lower. That fits one threefold level which the crystal field has split, with a split-off energy of 176 meV, though the levels' orbitals weren't examined.", "Without the coupling, the conduction edge isn't a threefold level that lies clear of the other bands, so it gets no split-off energy."]}, "run_times": {"this_property": ["r²SCAN+SOC single point with band energies (6 atoms, 64 k-points, with a search for the band edges over many further k-points): 6 s on 16 vCPUs (AMD EPYC)."]}}